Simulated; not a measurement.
{"formula": "Cu3SbSe4", "space_group": "I-42m", "property": "band gap", "method": {"name": "HSE06, without phonons or spin–orbit coupling, but for the values that name the coupling", "program": "dft", "known_error": "In our tests HSE06 closed several narrow gaps, of up to 0.3 eV, and an optical one of 0.75 eV. A zero can also be false where the real crystal has a lower symmetry."}, "notes": ["The calculation keeps the crystal's symmetry, so it could miss a gap that needs orbitals or charges to order, or atoms to pair.", "The remaining notes are on the crystal's structure and ground state.", "r²SCAN puts Cu's and Ag's filled d levels too high, so such a compound's gap is typically 0.6 to 1.1 eV too narrow, and can close."], "caution": "The crystal's structure or ground state is in some doubt; see the notes after the results.", "structure": {"cell": {"a": 5.664, "c": 11.286}, "sites": [["Cu", "2a", 0, 0, 0], ["Cu", "4d", 0, 0.5, 0.25], ["Sb", "2b", 0, 0, 0.5], ["Se", "8i", 0.2343, 0.2343, 0.1337]], "relaxed_in": "r²SCAN", "starting_structure": "a measured one from the Crystallography Open Database"}, "values": {"band_gap_eV": 0.0, "band_gap_with_spin_orbit_eV": 0.0}, "measured": ["The measured band gap is about 0.29 eV, a direct gap, at room temperature, by diffuse reflectance, on a polycrystal, taken here to be of the form with space group I-42m (Wei et al., Journal of Materials Chemistry A, 2014).", "A measured gap includes the effects of vibrations and of spin–orbit coupling, which usually narrow it, and an optical one is lower again by the exciton's binding. Where the gap is indirect, a value that isn't said to be direct or indirect may be the lowest direct gap.", "Measured: band gap 0.31 eV (298 K).", "Measured: band gap 0.3 eV (direct, approximate)."], "ground_state": {"method": "r²SCAN", "program": "dft", "energy_above_hull_meV_per_atom": 0, "band_gap_eV": 0.0, "band_gap_with_spin_orbit_eV": 0.0, "magnetic_order": "none"}, "notes_on_the_results": {"notes": ["The bands touch, cross or nearly do, so any gap is under 0.05 eV.", "The band edges aren't followed once the gap has closed, so how far the bands overlap or have crossed is unknown.", "When HSE06 is made self-consistent with spin–orbit coupling, any gap is still under 0.05 eV.", "The remaining notes are on the crystal's structure and ground state.", "Learned potentials relaxed some other structures of this formula and put them higher, and DFT didn't calculate them, so one may still be lower."]}, "run_times": {"this_property": ["HSE06 single point with band energies (8 atoms, 75 k-points, bands at 2 k-points): 2.4 min on 16 vCPUs (Intel Xeon).", "HSE06 single point (8 atoms, 75 k-points): 20 s on 16 vCPUs (AMD EPYC).", "HSE06+SOC single point with band energies (8 atoms, 75 k-points, bands at 2 k-points): 2.1 min on 32 vCPUs (AMD EPYC).", "Together these used 1.8 vCPU-hours."]}}